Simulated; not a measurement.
{"formula": "Pd6Cu2In", "space_group": "C2/m", "property": "orbital make-up of the electronic states", "method": {"name": "r²SCAN, with Löwdin's projections of the states", "program": "our DFT code", "known_error": "In our tests on 61 crystals, our DFT code and VASP agreed within 0.05 eV on a centre and 1 point on a share nine times in ten, but another choice of orbitals often changes a share by 10 to 60% of itself, and typically moves a centre by 0.1 eV, or by 0.3 for an early metal's d and 0.7 for a metal's p."}, "notes": ["Our DFT code projects the states on free atoms' orbitals, made orthogonal by Löwdin's method, and our own script averages over energy, so counts and shares are approximate.", "A shell's centre is the mean energy of the middle 80% of its filled states, over all its element's atoms, and its marks are the means around their 10% and 90% points. Its count includes its share of the bonds, so a formally empty shell has one too.", "Energies are from the Fermi level, and states are counted down to −12 eV, or −17 for In 5s and In 5p. A shell may have gaps between its marks, so its centre is a mean and needn't be a level. Weight in a distant band can pull a mark far out, and the centre too.", "Densities of states are of both spins, and are converged to about 5%, except beside narrow peaks and in dips. Those at the Fermi level are averaged over about 0.1 eV, so beside a steep edge they take in its tail.", "The rest of the states lies in shells that aren't named, such as most elements' outer s, or in no orbital, as between the atoms. Most metals' empty p shells aren't projected on, so their neighbours' counts and shares take in part of that weight.", "These states are calculated without spin–orbit coupling, which would split In 5p."], "structure": {"cell": {"a": 8.433, "b": 3.989, "c": 8.141, "beta": 104.7}, "sites": [["Pd", "4i", 0.0045, 0, 0.3309], ["Pd", "4i", 0.334, 0, 0.4463], ["Pd", "4i", 0.3374, 0, 0.1116], ["Cu", "4i", 0.3218, 0, 0.7665], ["In", "2a", 0, 0, 0]], "relaxed_in": "r²SCAN", "starting_structure": "a calculated one from the Alexandria database"}, "values": {"filled_shells": {"Pd 4d": {"electrons_per_atom": 9.4, "centre_eV": -2.58, "lower_mark_eV": -4.5, "upper_mark_eV": -0.6}, "Cu 3d": {"electrons_per_atom": 9.8, "centre_eV": -2.11, "lower_mark_eV": -3.6, "upper_mark_eV": -0.9}, "In 5s": {"electrons_per_atom": 1.1, "centre_eV": -6.41, "lower_mark_eV": -8.1, "upper_mark_eV": -1.7}, "In 5p": {"electrons_per_atom": 2.1, "centre_eV": -3.75, "lower_mark_eV": -5.8, "upper_mark_eV": -1.0}}, "states_at_the_fermi_level_per_eV_per_atom": 0.56, "mean_states_per_eV_per_atom_in_ranges_from_the_fermi_level": {"−1.5 to 0 eV": 1.59, "−0.3 to 0 eV": 0.84, "0 to 0.3 eV": 0.36, "0 to 1.5 eV": 0.31}, "shares_at_the_fermi_level_percent": {"Pd 4d": 77, "Cu 3d": 6, "In 5p": 4, "In 5s": 2, "the rest": 10}, "states_at_the_fermi_level_per_eV_per_atom_of_its_element": {"Pd 4d": 0.66, "Cu 3d": 0.16, "In 5s": 0.11, "In 5p": 0.2}}, "ground_state": {"method": "r²SCAN", "program": "our DFT code", "energy_above_hull_meV_per_atom": 43, "magnetic_order": "none"}, "notes_on_the_results": {"notes": ["Within 1.5 eV of the Fermi level the density of states, per eV and atom and averaged over about 0.1 eV, is highest (2.30) at the lower end of that range. Within 1.5 eV of the Fermi level it is lowest (0.26) at +0.45 eV."]}, "run_times": {"this_property": ["Our DFT code, r²SCAN single point with density of states (9 atoms, 500 k-points, 2,916-point k-mesh for the density of states): 58 s on 16 vCPUs (AMD EPYC)."]}}